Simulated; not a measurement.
{"formula": "SrBi3Fe3TiO12", "space_group": "R3", "property": "band gap and magnetic moments under pressure", "method": {"name": "r²SCAN+U (U = 2.5 eV on Fe and 1.4 eV on Ti), from cells of slightly less and more volume with the shape and atoms relaxed, at 0 K", "program": "dft", "known_error": "In our tests of r²SCAN on nine mostly stiff crystals without moments, the gap's dE/d ln V was on average 1.0 eV from the measured one and its dE/dP 7 meV per GPa, though a soft crystal's error per GPa can be many times that, and those tests say nothing of a magnet's slopes."}, "notes": ["The slopes leave out spin–orbit coupling, which can change them.", "The remaining notes are on the crystal's structure and ground state.", "In our tests on oxides, the gap in r²SCAN with a U missed measured ones by 0.5 eV on average, and was about as often too wide as too narrow.", "r²SCAN+U can choose the wrong magnetic order, or give one to a crystal that really has none."], "caution": "Some of these results are doubtful; see the notes after them.", "structure": {"cell": {"a": 5.583, "c": 27.643}, "sites": [["Sr", "3a", 0, 0, -0.0003], ["Bi", "3a", 0, 0, 0.2378], ["Bi", "3a", 0, 0, 0.4873], ["Bi", "3a", 0, 0, 0.7373], ["Fe", "3a", 0, 0, 0.1281], ["Fe", "3a", 0, 0, 0.3762], ["Fe", "3a", 0, 0, 0.8796], ["Ti", "3a", 0, 0, 0.6237], ["O", "9b", 0, 0.5632, 0.2592], ["O", "9b", 0.1088, 0.3507, 0.8448], ["O", "9b", 0.1145, 0.7676, 0.0932], ["O", "9b", 0.1272, 0.3556, 0.3441]], "relaxed_in": "r²SCAN+U (U = 2.5 eV on Fe and 1.4 eV on Ti)", "starting_structure": "a calculated one from the Materials Project"}, "values": {"gap_slope_with_pressure_meV_per_GPa": -6.9, "gap_slope_with_log_volume_eV": 0.78, "least_direct_gap_slope_with_log_volume_eV": null, "log_moment_slope_with_log_volume": 0.12, "hydrostatic_bulk_modulus_GPa": 112}, "ground_state": {"method": "r²SCAN+U", "program": "dft", "energy_above_hull_meV_per_atom": 17, "band_gap_eV": 2.63, "band_gap_with_spin_orbit_eV": 2.57, "magnetic_order": "antiferromagnetic"}, "notes_on_the_results": {"notes": ["With 2% less and more volume (steps of 0.02 in ln V), and the shape and atoms relaxed, in the same magnetic order, the pressure changes by +2.42 and −2.07 GPa, which is a bulk modulus of 112 GPa. Each 1% of volume changes a by 0.23% and c by 0.53%.", "The r²SCAN+U gap changes by −14 meV when squeezed and by +17 meV when stretched, so dE/d ln V is 0.78 eV and dE/dP is −6.9 meV per GPa.", "The least direct gap is given no slope, since the cell folds the bands of a smaller one.", "The integral of the spin density's size, which is 0.70 μB per atom, changes by −0.24% when squeezed and by +0.24% when stretched, so d ln m/d ln V is 0.12.", "A slope of under 1 eV in the volume is within the method's error, so even its sign is unsure."]}, "run_times": {"this_property": ["r²SCAN+U relaxation in a fixed cell, 5 runs (40 atoms, 98 k-points, spin-polarised): from 2.0 min (4 steps) to 4.3 min (7 steps) on 16 vCPUs (AMD EPYC), summing to 14 min.", "r²SCAN+U single point with band energies, 3 runs (40 atoms, 98 k-points, bands at 22 k-points, spin-polarised): 54 to 92 s each on 16 vCPUs (AMD EPYC), summing to 3.6 min.", "Together these used 4.8 vCPU-hours."]}}